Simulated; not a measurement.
{"formula": "Ca(BH4)2", "space_group": "P4_2/m", "property": "elastic stiffness", "method": {"name": "r²SCAN, from the stresses under strains of about 1% with the atoms relaxed, at 0 K", "program": "dft", "known_error": "In our tests of r²SCAN on semiconductors and insulators without moments, the bulk modulus was typically 6% from the measured one (167 crystals), and the shear modulus 4%, mostly too high (57)."}, "notes": ["The constants are the independent ones, in Voigt's notation, with x along a and y in the plane of a and b.", "The first three moduli are a polycrystal's, as Hill's means of Reuss's and Voigt's bounds, and they give the sound speeds and the Debye temperature. The hydrostatic bulk modulus is a single crystal's, in the limit of zero pressure. The minimum conductivity is Cahill's estimate of what vibrations alone would carry in the same solid fully disordered, at high temperature, and isn't the crystal's.", "An elastically stable crystal can still have unstable vibrations.", "The remaining notes are on the crystal's structure and ground state.", "The gap in r²SCAN is typically 20 to 30% too narrow, by our tests."], "caution": "The crystal's structure or ground state is in some doubt; see the notes after the results.", "structure": {"cell": {"a": 6.686, "c": 4.373}, "sites": [["Ca", "2c", 0, 0.5, 0], ["B", "4j", 0.2794, 0.1844, 0], ["H", "4j", 0.0983, 0.1736, 0], ["H", "4j", 0.3336, 0.011, 0], ["H", "8k", 0.2731, 0.6596, 0.2742]], "relaxed_in": "r²SCAN", "starting_structure": "a calculated one from the Materials Project"}, "values": {"bulk_modulus_GPa": 20.0, "shear_modulus_GPa": 11.3, "young_modulus_GPa": 28.6, "poisson_ratio": 0.26, "elastically_stable": true, "elastic_constants_GPa": {"C11": 28.6, "C12": 12.1, "C13": 12.0, "C33": 59.4, "C44": 11.4, "C66": 12.1, "C16": 4.2}, "density_g_per_cm3": 1.19, "hydrostatic_bulk_modulus_GPa": 19.1, "bulk_modulus_bounds_GPa": [19.1, 21.0], "shear_modulus_bounds_GPa": [10.3, 12.3], "universal_anisotropy_index": 1.1, "bulk_over_shear_modulus": 1.76, "young_moduli_along_x_y_z_GPa": [19.7, 19.7, 52.3], "linear_compressibilities_along_x_y_z_per_TPa": [22.3, 22.3, 7.84], "longitudinal_sound_speed_km_per_s": 5.45, "transverse_sound_speed_km_per_s": 3.09, "mean_sound_speed_km_per_s": 3.44, "debye_temperature_K": 494, "minimum_lattice_thermal_conductivity_W_per_m_K": 1.5}, "measured": ["Measured on Ca(BH4)2 (phase not stated): density 1.069 g/cm³."], "ground_state": {"method": "r²SCAN", "program": "dft", "energy_above_hull_meV_per_atom": 9, "magnetic_order": "none"}, "notes_on_the_results": {"notes": ["The remaining notes are on the crystal's structure and ground state.", "The crystal lies 9 meV per atom above another structure of this formula, one from the Materials Project in space group Fddd."]}, "run_times": {"this_property": ["r²SCAN relaxation in a fixed cell for the elastic constants, 5 runs (22 atoms, 90 k-points): from 8 s (4 steps) to 13 s (5 steps) on 16 vCPUs, summing to 54 s."]}}